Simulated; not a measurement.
{"film": "amorphous InGaZnO₄", "defect": "one H in an oxygen vacancy", "method": "Plane-wave PAW DFT in VASP 6.6.1, with the potentials In_d, Ga_d_GW, Zn, O and H, at 450 eV, in a periodic amorphous cell of about 72 metal atoms, made self-consistent at the one k-point (¼, ¼, ¼). Each run begins with a rough one in PBEsol, which in a charged cell gives a BRMIX warning, as it starts from neutral atoms. Every run is a single point at a structure that r²SCAN relaxed in our DFT code, in a cell that a learned potential had quenched. A defect's structure is a minimum from a search about one site. It needn't be the lowest there, nor its charge the stable one. The cell has one defect for about 100 O, and a uniform background cancels any charge. Its O are matched to the perfect film's by the least movement, which also names any vacant site, and a distance from the defect is from the nearest of that site and its H. r²SCAN and LAK are meta-GGAs, and HSE06 is a screened hybrid. A shift is a core electron's binding energy, as XPS sees it, less its element's mean in the perfect cell. An initial-state shift has no hole, and is that of the depth of r²SCAN's 1s level, for the metals too. A shift with the hole comes from the cost in total energy of taking an electron from one atom's O 1s, In 3d, Ga 2p or Zn 2p shell and out of the cell, while the valence electrons relax, without spin, and the atoms and the other core electrons are held. That cost less the 1s level's depth is set against its mean over eight O, or two atoms of that metal, drawn at random from the perfect cell, and the difference is added to the initial-state shift. A defect's cell is aligned with the perfect one on the levels of the half of the atoms that lie furthest from the defect. The atoms described are any hydroxyl's O, the nearest metal to any H on metal and, where electrons are trapped, the nearby metal or pair of metals whose spheres gain most s electrons in r²SCAN. Beside an H, those must also match the metals that hold the electrons in our DFT code. If that leaves no O or no metal, the most changed one is added, which is that within 4 Å whose 1s level the defect moves most, up or down. In, Ga and Zn count as bonded to O within 2.65, 2.35 and 2.5 Å, and to H within 2.45, 2.2 and 2.25, and H to O within 1.3.", "film's_making": "The film is modelled by 8 cubic, periodic and stoichiometric cells of 168 atoms, with no surface and no hydrogen of their own. A learned potential cooled each from a melt, at 10 K/ps from 1,900 to 700 K, at no pressure. r²SCAN relaxed the cells to zero pressure, though a cube keeps a shear stress of about 1 GPa, and aged them: it put a vacancy (neutral, and +2) or a proton at each O, or a hydride beside each metal atom, relaxed, undid that and relaxed again, and kept any form that was over 0.04 eV lower with no O–O or metal–metal bond. A wider search can still find lower ones. A sputtered or ALD film isn't made so, and its structure may differ.", "known_errors": "An initial-state shift can have the wrong sign beside a defect: in our first 450 or so defects, r²SCAN's hole added 0.4 to 1.0 eV at a hydroxyl, and took 0.3 to 1.0 eV from a metal with trapped electrons, 0.2 ± 0.1 from a hydride's metal and 0.1 ± 0.2 from an O beside a vacancy. Beside a charged defect that was alone, with no free carriers, the shifts would be roughly 0.2 eV higher for each positive charge and lower for each negative one, which can be 100% of them, and that isn't added. The few drawn atoms leave the zero of the shifts with a hole unsure by about 0.04 eV, or 8% of a shift of 0.5 eV. In five defects' cells, a cutoff of 600 eV or four k-points moved r²SCAN's shifts by at most 0.01 eV, or 2% of their mean size. Between gases, such shifts were within about 5% of those of PySCF with all electrons, though each metal had only two or three gases. No larger cell was tried, and no second code has repeated a film.", "lab_check": "Against hydroxyls' measured O 1s shifts in eight crystalline hydroxides and oxyhydroxides, r²SCAN's were 14% (0.16 eV) off on average, mostly too small, which passes our bar of 25%. LAK's and HSE06's were 12% off. In amorphous InGaZnO₄, ZnGa₂O₄ and ZnAl₂O₄, seven separations of O 1s from a metal's line, less the same in that metal's own oxide, were 92% (0.23 eV) off in r²SCAN, which misses that bar, though the sources themselves scatter by 0.1 to 0.3 eV. The shifts of metal–metal bonds in GaSe and InSe had the right sign and were 33% too small, but are too few for a test. No shift at a vacancy or a hydride was checked.", "series": "XPS shifts: single H atoms in oxygen vacancies in amorphous InGaZnO₄", "cell": {"name": "cell 7, site 114", "atoms_with_no_defect": "In24 Ga24 Zn24 O96", "side_Å": 12.85, "film's_density_g/cm³": 5.84}, "charge": "−1", "hydrogen_is": "H on metal", "metals_about_the_vacant_site_in_the_perfect_film": "InGa2Zn", "atoms_within_4_Å_of_the_defect_or_described_below,_by_their_numbers_in_this_cell,_xyz_in_Å": "the vacant site: -0.28 -0.24 -0.53; H 167: 0.00 0.00 0.00; In 0: 0.12 -0.34 1.81; Ga 38: -0.54 -1.86 -1.59; Zn 55: 0.90 0.89 -1.72; Ga 31: -2.27 0.65 -1.04; O 113: -0.23 -0.31 -2.90; O 99: -2.33 -1.16 -1.45; O 119: -1.11 2.03 -1.51; O 164: 1.51 2.17 -0.23; O 140: -2.54 0.91 0.77; O 92: 0.06 1.94 2.15; O 141: -0.29 -2.44 1.69; O 136: 2.18 -0.15 2.09; Zn 53: -0.22 3.12 -0.10; Zn 61: 0.70 -3.32 0.31; O 86: 2.55 -0.20 -2.34; Ga 47: -1.78 2.16 1.91; In 22: 3.12 1.33 0.88; O 76: -1.05 -0.21 3.53; O 118: -0.06 -2.96 -3.11; Ga 26: -3.68 -2.18 -0.69; O 98: 1.51 2.25 -3.00; In 10: 1.32 -1.45 -3.93; O 159: 2.56 -3.04 -0.48", "about_this_form": ["A wider search in r²SCAN has since found a lower form at this site and charge.", "In r²SCAN this form's highest filled level lies over the conduction edge or within 0.3 eV of it, so in a larger cell the band may take its electrons.", "Its H is bonded as at charge +1, and metals nearby trap the two further electrons. Except in Ga-rich films with no In, such forms nearly always lie over their site's form at +1 in HSE06, even with the Fermi level at the conduction edge."], "atoms": [{"line": "O 1s of atom 118", "is": "the most changed O within 4 Å", "neighbours_(and_how_many_O_each_metal_has)": "Ga at 1.94 Å (3 O), Zn at 1.94 Å (5 O), In at 2.18 Å (6 O), In at 2.20 Å (6 O)", "from_the_defect_Å": 3.75, "in_the_perfect_film": "Ga at 1.80 Å (4 O), Zn at 2.03 Å (5 O), In at 2.20 Å (6 O), In at 2.37 Å (6 O)", "moved_from_there_Å": 0.41, "initial-state_shift_in_r²SCAN_eV": 0.02, "of_which_the_change_from_the_perfect_film_eV": -0.61, "shift_with_the_hole_eV": {"r²SCAN": -0.35, "LAK": -0.41, "HSE06": -0.4}}, {"line": "In 3d of atom 0", "is": "the nearest metal to an H on metal", "neighbours": "O at 2.09, 2.09, 2.14 and 2.30 Å; H at 1.84 Å; nearest metal Ga at 3.14 Å", "from_the_defect_Å": 1.84, "in_the_perfect_film": "O at 2.08, 2.09, 2.12, 2.18 and 2.31 Å; nearest metal Ga at 3.21 Å", "moved_from_there_Å": 0.21, "initial-state_shift_in_r²SCAN_eV": -0.18, "of_which_the_change_from_the_perfect_film_eV": -0.19, "shift_with_the_hole_eV": {"r²SCAN": -0.44, "LAK": -0.46, "HSE06": -0.51}}, {"line": "Ga 2p of atom 38", "is": "a metal with a share of the trapped electrons", "neighbours": "O at 1.93, 1.94 and 2.05 Å; nearest metal Zn at 2.70 Å", "from_the_defect_Å": 1.95, "in_the_perfect_film": "O at 1.80, 1.84, 1.88 and 1.89 Å; nearest metal Ga at 2.71 Å", "moved_from_there_Å": 0.54, "s_electrons_gained_in_r²SCAN": 0.19, "initial-state_shift_in_r²SCAN_eV": 0.13, "of_which_the_change_from_the_perfect_film_eV": -0.51, "shift_with_the_hole_eV": {"r²SCAN": -0.61, "LAK": -0.62, "HSE06": -0.72}}], "other_atoms_within_4_Å": {"columns": "the atom (and its neighbours), its distance from the defect in Å, its initial-state shift in r²SCAN, and the change in that from the perfect film, in eV", "rows": ["Zn 55 (5 O and 1 H, was 6 O) 2.02 -0.20 0.36", "Ga 31 (4 O, was 5 O) 2.24 0.41 0.09", "O 113 (In2GaZn) 2.37 0.14 -0.01", "O 99 (Ga3) 2.42 0.66 -0.07", "O 119 (InGaZn2) 2.61 0.23 0.28", "O 164 (In2Zn2) 2.65 -0.03 0.06", "O 140 (Ga2Zn) 2.81 0.40 -0.07", "O 92 (In2Ga, was In3Ga) 2.89 -0.18 -0.22", "O 141 (InGaZn) 2.98 -0.32 -0.19", "O 136 (In2Zn, was In2GaZn) 3.02 -0.29 -0.28", "Zn 53 (4 O) 3.13 0.09 0.06", "Zn 61 (4 O) 3.34 0.37 0.26", "O 86 (InGa2Zn) 3.36 -0.41 -0.15", "Ga 47 (4 O) 3.38 -0.21 -0.07", "In 22 (5 O, was 6 O) 3.50 0.48 0.05", "O 76 (In3) 3.69 -0.50 0.03", "Ga 26 (4 O) 3.91 0.21 0.08", "O 98 (InGaZn2) 3.94 -0.81 -0.03", "In 10 (6 O) 3.95 -0.13 -0.08", "O 159 (In2GaZn, was InGaZn) 3.99 0.17 0.37"]}, "initial-state_shifts_in_r²SCAN_of_the_cell's_95_O": {"mean_change_from_the_perfect_film_of_the_13_within_4_Å_eV": -0.07, "greatest_eV": {"here": 0.77, "at_the_same_sites_in_the_perfect_film": 0.81}, "number_over_+0.8_eV": {"here": 0, "at_the_same_sites_in_the_perfect_film": 1}}, "rough_addition_to_the_shifts_beside_the_defect_if_it_were_alone,_with_no_background_or_free_carriers,_as_a_point_charge_in_the_film's_calculated_static_permittivity_eV": -0.2, "mean_seconds_for_one_hole_on_16_vCPUs,_with_the_last_two_starting_from_r²SCAN's_orbitals": {"the start in PBEsol": 200, "r²SCAN": 339, "LAK": 390, "HSE06": 2153}, "run_times": ["r²SCAN ground state, with core levels and field gradients, in VASP, 2 runs (168 atoms): 541 to 658 s each on 16 vCPUs (AMD EPYC).", "single points with a core hole in r²SCAN, then LAK, then HSE06, in VASP, 3 runs (168 atoms): 2,361 to 3,562 s each on 16 vCPUs (AMD EPYC, Intel Xeon).", "LAK ground state, with core levels and field gradients, in VASP (168 atoms): 666 s on 16 vCPUs (AMD EPYC).", "HSE06 ground state, with core levels and field gradients, in VASP (168 atoms): 4,873 s on 16 vCPUs (AMD EPYC)."]}